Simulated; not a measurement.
{"formula": "Li5NAt2", "space_group": "Immm", "property": "spin–orbit splittings at the band edges", "method": {"name": "r²SCAN with spin–orbit coupling", "program": "dft", "known_error": "In our tests on 11 semiconductors with no atom heavier than tellurium, r²SCAN's split-off energies were typically 5% under the measured ones (in Carrier and Wei, arXiv:cond-mat/0403409), while its gaps are usually too narrow, and its spin splittings have had only one test against measurement (Sakano et al., arXiv:1205.3005)."}, "notes": ["The bands, and so the gap, were made self-consistent with spin–orbit coupling, with no atom moved.", "The crystal has an inversion, which with time reversal keeps every level twofold, so no band's spins are split.", "Coordinates of k are in the reciprocal axes of the conventional cell.", "The remaining notes are on the crystal's structure and ground state.", "Rough estimates, from structures that learned potentials relaxed, put some other structures of this formula higher, and DFT didn't calculate them.", "Nearly all the compounds of At from which the hull is built are copies of like elements' compounds, so a missing competing phase is likelier than usual.", "Spin–orbit coupling, left out unless a result names it, is strong in At. In our r²SCAN tests it raised four astatides' formation energies by 0.2 eV per At atom, lowered KAtF₄'s by as much, and narrowed the astatides' gaps by up to 0.9 eV.", "The gap in r²SCAN is typically 20 to 30% too narrow, by our tests."], "values": {"r²SCAN_gap_without_the_coupling_eV": 2.29, "r²SCAN_gap_with_the_coupling_eV": 2.22, "valence_top_at": "zone-boundary point k = (0.5, 0.5, 0)", "conduction_bottom_at": "Γ", "valence_spin_splitting_meV": 0, "valence_spin_splitting_coefficient_α_eV_Å": 0, "conduction_spin_splitting_meV": 0, "conduction_spin_splitting_coefficient_α_eV_Å": 0}, "structure": {"cell": {"a": 4.15, "b": 6.633, "c": 12.688}, "sites": [["Li", "2a", 0, 0, 0], ["Li", "8l", 0, 0.3013, 0.3911], ["N", "2b", 0, 0.5, 0.5], ["At", "4j", 0.5, 0, 0.3306]], "relaxed_in": "r²SCAN", "starting_structure": "a guess, made by putting other elements into another crystal's structure, with its cell estimated from like compounds, by learned potentials and a fit to DFT's volumes"}, "ground_state": {"method": "r²SCAN", "program": "dft", "energy_above_hull_meV_per_atom": 0, "magnetic_order": "none"}, "notes_on_the_results": {"notes": ["Without the coupling, neither edge is a threefold level that lies clear of the other bands, so no split-off energy is given."]}, "run_times": {"this_property": ["r²SCAN+SOC single point with band energies (8 atoms, 48 k-points, with a search for the band edges over many further k-points): 23 s on 16 vCPUs (AMD EPYC)."]}}